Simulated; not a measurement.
{"material": "Si₀.₉₀₆₂₅Sn₀.₀₉₃₇₅/Ge on Si₀.₂₅Ge₀.₇₅(110)", "family": "junctions of silicon, germanium and tin", "design": {"substrate": "Si0.25Ge0.75", "face": "110", "first": "Si0.90625Sn0.09375", "second": "Ge"}, "junction": "Si₀.₉₀₆₂₅Sn₀.₀₉₃₇₅/Ge on Si₀.₂₅Ge₀.₇₅(110)", "substrate": "Si0.25Ge0.75", "face": "110", "method": "VASP. Each layer is strained to the substrate's lattice and relaxed in r²SCAN+rVV10. Its band edges are HSE06's, plus the shift that spin–orbit coupling gives the valence edge in r²SCAN. A superlattice of the two, relaxed in r²SCAN, lines them up. An alloy's conduction edge is the centre of its lowest unfolded valley. Its valence edge comes from the centre of its cell's three top levels, split again by the standard three-band formula, with its parents' calculated splitting under this strain and the cell's own strength of spin–orbit coupling.", "check_against_measurements": {"summary": "Against 19 measured junctions on (001), the barrier for holes missed by 0.10 eV on average, which passed narrowly. Most were measured by only one laboratory each, 17 have pure silicon as one side, and only three differ in tin, by up to 10%. The four barriers for electrons all join silicon to alloys with at most 35% germanium, so those in germanium-rich or tin alloys are unchecked, as are junctions of germanium with its tin alloys, the (110) face and the gaps.", "properties": {"barrier for holes": {"bar": "met", "least_change_taken_as_resolved": "0.2 eV"}, "barrier for electrons": {"bar": "missed, with only four measured junctions against the six needed, though those were 0.05 eV off on average", "least_change_taken_as_resolved": "0.2 eV"}}}, "limits": "The atoms are at rest and the interfaces abrupt. Each layer is taken as coherent and uniform, whether or not it could be grown so. This method's gaps are mostly too small, by up to about 0.3 eV in cubic III–V compounds, 0.5 in cubic II–VI ones and 0.9 in ZnO, so it can close a narrow gap that is really open. Against the centre of the top levels in cells of 256 atoms, in r²SCAN without spin–orbit coupling, an alloy's valence edge was mostly within 0.04 eV, but up to 0.12 too low in alloys of very unlike anions, whose highest, partly localised level lay up to 0.18 above it. The small cell also mixes the valleys, so the conduction edge can lie 0.3 eV above the cell's lowest level, and is then uncertain by about 0.1.", "definition": "A barrier is the step in energy that a carrier meets in passing from the first layer into the second, as the mean of the superlattice's two interfaces. For electrons it is the second layer's conduction edge less the first's, and for holes the first layer's valence edge less the second's.", "barriers_eV": {"HSE06": {"electrons": 0.333, "holes": -0.476}, "HSE06 with spin–orbit coupling": {"electrons": 0.333, "holes": -0.541}}, "alignment_as_calculated": "of type II, with electrons in the first layer and holes in the second, whose edges lie 0.31 eV apart", "first_layer": {"material": "Si0.90625Sn0.09375", "cell": "one special quasirandom structure of 32 atoms", "unstrained_a_by_Vegards_law_A": 5.535, "mean_strain_in_plane_percent": 1.1, "strain_along_growth_axis_percent": -0.56, "mean_tensile_stress_in_plane_GPa": 2.4, "mean_bond_lengths_A": {"Si–Si": 2.383, "Si–Sn": 2.538, "Sn–Sn": 2.708}, "band_gap_eV": {"HSE06": 0.882, "HSE06 with spin–orbit coupling": 0.854}, "HSE06_valleys_above_conduction_edge_eV": {"Δ": [0.03, 0.02, 0.0], "X": [0.11, 0.13, 0.02], "L": [0.66, 0.68, 0.86, 0.87], "Γ": [1.75]}, "splitting_of_top_two_valence_bands_from_its_parents_under_this_strain_eV": 0.11, "small_cells_own_highest_level_above_the_valence_edge_eV": 0.006, "structure_before_relaxing": {"cell_A": [[7.914, 0.0, 0.0], [0.0, 11.192, 0.0], [0.0, 0.0, 7.776]], "symbols": ["Si", "Si", "Si", "Si", "Si", "Si", "Si", "Si", "Si", "Si", "Si", "Si", "Si", "Si", "Sn", "Si", "Si", "Si", "Si", "Si", "Si", "Si", "Si", "Si", "Si", "Si", "Si", "Si", "Si", "Sn", "Si", "Sn"], "positions_A": [[0.0, 0.0, 0.972], [0.0, 1.399, 2.916], [1.978, 2.798, 2.916], [1.978, 4.197, 0.972], [0.0, 0.0, 4.86], [0.0, 1.399, 6.804], [1.978, 2.798, 6.804], [1.978, 4.197, 4.86], [0.0, 5.596, 0.972], [0.0, 6.995, 2.916], [1.978, 8.394, 2.916], [1.978, 9.793, 0.972], [0.0, 5.596, 4.86], [0.0, 6.995, 6.804], [1.978, 8.394, 6.804], [1.978, 9.793, 4.86], [3.957, 0.0, 0.972], [3.957, 1.399, 2.916], [5.935, 2.798, 2.916], [5.935, 4.197, 0.972], [3.957, 0.0, 4.86], [3.957, 1.399, 6.804], [5.935, 2.798, 6.804], [5.935, 4.197, 4.86], [3.957, 5.596, 0.972], [3.957, 6.995, 2.916], [5.935, 8.394, 2.916], [5.935, 9.793, 0.972], [3.957, 5.596, 4.86], [3.957, 6.995, 6.804], [5.935, 8.394, 6.804], [5.935, 9.793, 4.86]]}, "structure_after_relaxing": {"cell_A": [[7.914, 0.0, 0.0], [0.0, 11.192, 0.0], [0.0, 0.0, 7.783]], "symbols": ["Si", "Si", "Si", "Si", "Si", "Si", "Si", "Si", "Si", "Si", "Si", "Si", "Si", "Si", "Sn", "Si", "Si", "Si", "Si", "Si", "Si", "Si", "Si", "Si", "Si", "Si", "Si", "Si", "Si", "Sn", "Si", "Sn"], "positions_A": [[-0.009, 0.046, 1.016], [-0.002, 1.463, 2.9], [1.958, 2.792, 2.898], [1.958, 4.171, 0.993], [0.095, 0.149, 4.828], [0.02, 1.436, 6.83], [1.978, 2.819, 6.83], [1.958, 4.172, 4.843], [-0.001, 5.535, 0.998], [0.013, 6.975, 2.9], [1.976, 8.401, 2.911], [1.97, 9.925, 1.103], [-0.024, 5.562, 4.844], [-0.081, 6.872, 6.833], [1.869, 8.496, 6.802], [1.966, 9.937, 4.723], [3.978, 0.022, 0.994], [3.959, 1.459, 2.9], [5.953, 2.768, 2.917], [5.947, 4.148, 1.01], [3.868, 0.124, 4.844], [3.937, 1.433, 6.829], [5.933, 2.792, 6.81], [5.946, 4.15, 4.824], [3.948, 5.438, 1.103], [3.937, 6.963, 2.895], [5.933, 8.281, 2.812], [5.962, 9.812, 1.007], [3.965, 5.466, 4.728], [4.043, 6.881, 6.824], [6.061, 8.38, 6.936], [5.956, 9.821, 4.849]]}}, "second_layer": {"material": "Ge", "cell": "four atoms", "unstrained_a_by_Vegards_law_A": 5.65, "mean_strain_in_plane_percent": -0.96, "strain_along_growth_axis_percent": 0.44, "mean_tensile_stress_in_plane_GPa": -1.8, "mean_bond_lengths_A": {"Ge–Ge": 2.435}, "band_gap_eV": {"HSE06": 0.739, "HSE06 with spin–orbit coupling": 0.646}, "HSE06_valleys_above_conduction_edge_eV": {"L": [0.16, 0.16, -0.0, -0.0], "Δ": [0.27, 0.27, 0.18], "Γ": [0.26], "X": [0.47, 0.47, 0.29]}, "r2SCAN_splitting_of_top_two_valence_bands_eV": 0.071, "structure_before_relaxing": {"cell_A": [[3.957, 0.0, 0.0], [0.0, 5.596, 0.0], [0.0, 0.0, 4.018]], "symbols": ["Ge", "Ge", "Ge", "Ge"], "positions_A": [[0.0, 0.0, 1.005], [0.0, 1.399, 3.014], [1.978, 2.798, 3.014], [1.978, 4.197, 1.005]]}, "structure_after_relaxing": {"cell_A": [[3.957, 0.0, 0.0], [0.0, 5.596, 0.0], [0.0, 0.0, 4.013]], "symbols": ["Ge", "Ge", "Ge", "Ge"], "positions_A": [[0.0, 0.005, 1.003], [-0.0, 1.394, 3.01], [1.978, 2.803, 3.01], [1.978, 4.192, 1.003]]}}, "superlattice_before_relaxing": {"cell_A": [[7.914, 0.0, 0.0], [0.0, 11.192, 0.0], [0.0, 0.0, 31.618]], "symbols": ["Si", "Si", "Si", "Si", "Si", "Si", "Si", "Si", "Si", "Si", "Si", "Si", "Si", "Si", "Sn", "Si", "Si", "Si", "Si", "Si", "Si", "Si", "Si", "Si", "Si", "Si", "Si", "Si", "Si", "Sn", "Si", "Sn", "Si", "Si", "Si", "Si", "Si", "Si", "Si", "Si", "Si", "Si", "Si", "Si", "Si", "Si", "Sn", "Si", "Si", "Si", "Si", "Si", "Si", "Si", "Si", "Si", "Si", "Si", "Si", "Si", "Si", "Sn", "Si", "Sn", "Ge", "Ge", "Ge", "Ge", "Ge", "Ge", "Ge", "Ge", "Ge", "Ge", "Ge", "Ge", "Ge", "Ge", "Ge", "Ge", "Ge", "Ge", "Ge", "Ge", "Ge", "Ge", "Ge", "Ge", "Ge", "Ge", "Ge", "Ge", "Ge", "Ge", "Ge", "Ge", "Ge", "Ge", "Ge", "Ge", "Ge", "Ge", "Ge", "Ge", "Ge", "Ge", "Ge", "Ge", "Ge", "Ge", "Ge", "Ge", "Ge", "Ge", "Ge", "Ge", "Ge", "Ge", "Ge", "Ge", "Ge", "Ge", "Ge", "Ge", "Ge", "Ge", "Ge", "Ge"], "positions_A": [[7.905, 0.046, 1.016], [7.912, 1.463, 2.9], [1.958, 2.792, 2.898], [1.958, 4.171, 0.993], [0.095, 0.149, 4.828], [0.02, 1.436, 6.83], [1.978, 2.819, 6.83], [1.958, 4.172, 4.843], [7.913, 5.535, 0.998], [0.013, 6.975, 2.9], [1.976, 8.401, 2.911], [1.97, 9.925, 1.103], [7.89, 5.562, 4.844], [7.833, 6.872, 6.833], [1.869, 8.496, 6.802], [1.966, 9.937, 4.723], [3.978, 0.022, 0.994], [3.959, 1.459, 2.9], [5.953, 2.768, 2.917], [5.947, 4.148, 1.01], [3.868, 0.124, 4.844], [3.937, 1.433, 6.829], [5.933, 2.792, 6.81], [5.946, 4.15, 4.824], [3.948, 5.438, 1.103], [3.937, 6.963, 2.895], [5.933, 8.281, 2.812], [5.962, 9.812, 1.007], [3.965, 5.466, 4.728], [4.043, 6.881, 6.824], [6.061, 8.38, 6.936], [5.956, 9.821, 4.849], [7.905, 0.046, 8.8], [7.912, 1.463, 10.684], [1.958, 2.792, 10.682], [1.958, 4.171, 8.777], [0.095, 0.149, 12.611], [0.02, 1.436, 14.614], [1.978, 2.819, 14.614], [1.958, 4.172, 12.627], [7.913, 5.535, 8.781], [0.013, 6.975, 10.684], [1.976, 8.401, 10.695], [1.97, 9.925, 8.886], [7.89, 5.562, 12.627], [7.833, 6.872, 14.617], [1.869, 8.496, 14.585], [1.966, 9.937, 12.507], [3.978, 0.022, 8.778], [3.959, 1.459, 10.683], [5.953, 2.768, 10.701], [5.947, 4.148, 8.794], [3.868, 0.124, 12.628], [3.937, 1.433, 14.612], [5.933, 2.792, 14.593], [5.946, 4.15, 12.608], [3.948, 5.438, 8.887], [3.937, 6.963, 10.678], [5.933, 8.281, 10.595], [5.962, 9.812, 8.79], [3.965, 5.466, 12.512], [4.043, 6.881, 14.608], [6.061, 8.38, 14.719], [5.956, 9.821, 12.632], [0.0, 0.005, 16.57], [0.0, 1.394, 18.577], [1.978, 2.803, 18.577], [1.978, 4.192, 16.57], [0.0, 0.005, 20.583], [0.0, 1.394, 22.589], [1.978, 2.803, 22.589], [1.978, 4.192, 20.583], [0.0, 0.005, 24.596], [0.0, 1.394, 26.602], [1.978, 2.803, 26.602], [1.978, 4.192, 24.596], [0.0, 0.005, 28.609], [0.0, 1.394, 30.615], [1.978, 2.803, 30.615], [1.978, 4.192, 28.609], [0.0, 5.601, 16.57], [0.0, 6.99, 18.577], [1.978, 8.399, 18.577], [1.978, 9.788, 16.57], [0.0, 5.601, 20.583], [0.0, 6.99, 22.589], [1.978, 8.399, 22.589], [1.978, 9.788, 20.583], [0.0, 5.601, 24.596], [0.0, 6.99, 26.602], [1.978, 8.399, 26.602], [1.978, 9.788, 24.596], [0.0, 5.601, 28.609], [0.0, 6.99, 30.615], [1.978, 8.399, 30.615], [1.978, 9.788, 28.609], [3.957, 0.005, 16.57], [3.957, 1.394, 18.577], [5.935, 2.803, 18.577], [5.935, 4.192, 16.57], [3.957, 0.005, 20.583], [3.957, 1.394, 22.589], [5.935, 2.803, 22.589], [5.935, 4.192, 20.583], [3.957, 0.005, 24.596], [3.957, 1.394, 26.602], [5.935, 2.803, 26.602], [5.935, 4.192, 24.596], [3.957, 0.005, 28.609], [3.957, 1.394, 30.615], [5.935, 2.803, 30.615], [5.935, 4.192, 28.609], [3.957, 5.601, 16.57], [3.957, 6.99, 18.577], [5.935, 8.399, 18.577], [5.935, 9.788, 16.57], [3.957, 5.601, 20.583], [3.957, 6.99, 22.589], [5.935, 8.399, 22.589], [5.935, 9.788, 20.583], [3.957, 5.601, 24.596], [3.957, 6.99, 26.602], [5.935, 8.399, 26.602], [5.935, 9.788, 24.596], [3.957, 5.601, 28.609], [3.957, 6.99, 30.615], [5.935, 8.399, 30.615], [5.935, 9.788, 28.609]]}, "superlattice_after_relaxing": {"cell_A": [[7.914, 0.0, 0.0], [0.0, 11.192, 0.0], [0.0, 0.0, 31.618]], "symbols": ["Si", "Si", "Si", "Si", "Si", "Si", "Si", "Si", "Si", "Si", "Si", "Si", "Si", "Si", "Sn", "Si", "Si", "Si", "Si", "Si", "Si", "Si", "Si", "Si", "Si", "Si", "Si", "Si", "Si", "Sn", "Si", "Sn", "Si", "Si", "Si", "Si", "Si", "Si", "Si", "Si", "Si", "Si", "Si", "Si", "Si", "Si", "Sn", "Si", "Si", "Si", "Si", "Si", "Si", "Si", "Si", "Si", "Si", "Si", "Si", "Si", "Si", "Sn", "Si", "Sn", "Ge", "Ge", "Ge", "Ge", "Ge", "Ge", "Ge", "Ge", "Ge", "Ge", "Ge", "Ge", "Ge", "Ge", "Ge", "Ge", "Ge", "Ge", "Ge", "Ge", "Ge", "Ge", "Ge", "Ge", "Ge", "Ge", "Ge", "Ge", "Ge", "Ge", "Ge", "Ge", "Ge", "Ge", "Ge", "Ge", "Ge", "Ge", "Ge", "Ge", "Ge", "Ge", "Ge", "Ge", "Ge", "Ge", "Ge", "Ge", "Ge", "Ge", "Ge", "Ge", "Ge", "Ge", "Ge", "Ge", "Ge", "Ge", "Ge", "Ge", "Ge", "Ge", "Ge", "Ge"], "positions_A": [[7.913, -0.052, 1.028], [7.923, 1.468, 2.844], [1.966, 2.818, 2.873], [1.979, 4.233, 0.991], [0.092, 0.18, 4.793], [0.019, 1.442, 6.806], [1.977, 2.821, 6.811], [1.953, 4.169, 4.829], [7.925, 5.568, 1.016], [0.015, 6.977, 2.917], [1.974, 8.388, 2.891], [1.979, 9.803, 1.003], [7.884, 5.552, 4.836], [7.829, 6.876, 6.808], [1.866, 8.501, 6.749], [1.959, 9.962, 4.674], [3.952, -0.038, 1.045], [3.943, 1.465, 2.889], [5.942, 2.781, 2.869], [5.931, 4.247, 1.017], [3.865, 0.138, 4.83], [3.935, 1.437, 6.812], [5.931, 2.792, 6.788], [5.947, 4.131, 4.8], [3.941, 5.573, 0.975], [3.932, 6.97, 2.866], [5.931, 8.268, 2.795], [5.929, 9.799, 1.001], [3.968, 5.446, 4.68], [4.044, 6.887, 6.768], [6.062, 8.391, 6.898], [5.958, 9.84, 4.811], [7.906, 0.044, 8.762], [7.912, 1.465, 10.64], [1.959, 2.795, 10.643], [1.959, 4.181, 8.746], [0.096, 0.146, 12.563], [0.026, 1.469, 14.531], [1.982, 2.826, 14.54], [1.959, 4.187, 12.574], [7.912, 5.542, 8.752], [0.012, 6.984, 10.645], [1.975, 8.403, 10.658], [1.969, 9.922, 8.845], [7.89, 5.563, 12.572], [7.835, 6.877, 14.546], [1.868, 8.485, 14.548], [1.965, 9.938, 12.472], [3.975, 0.021, 8.745], [3.958, 1.46, 10.641], [5.951, 2.77, 10.656], [5.945, 4.157, 8.758], [3.865, 0.119, 12.576], [3.934, 1.461, 14.523], [5.934, 2.781, 14.506], [5.945, 4.162, 12.553], [3.948, 5.452, 8.845], [3.939, 6.973, 10.643], [5.933, 8.289, 10.569], [5.96, 9.815, 8.759], [3.966, 5.472, 12.475], [4.04, 6.882, 14.581], [6.064, 8.356, 14.689], [5.954, 9.823, 12.616], [-0.013, 0.113, 16.555], [-0.013, 1.384, 18.632], [1.971, 2.77, 18.596], [1.955, 4.124, 16.568], [0.004, -0.027, 20.617], [0.002, 1.388, 22.612], [1.979, 2.803, 22.605], [1.985, 4.191, 20.589], [-0.0, 0.009, 24.632], [-0.0, 1.392, 26.643], [1.977, 2.802, 26.64], [1.979, 4.182, 24.626], [-0.004, 0.01, 28.655], [-0.008, 1.363, 30.695], [1.975, 2.795, 30.687], [1.977, 4.176, 28.661], [-0.012, 5.562, 16.546], [-0.002, 6.985, 18.551], [1.98, 8.408, 18.6], [1.966, 9.913, 16.678], [0.009, 5.612, 20.585], [0.005, 6.983, 22.614], [1.982, 8.394, 22.643], [1.986, 9.761, 20.63], [0.002, 5.594, 24.627], [0.001, 6.981, 26.642], [1.979, 8.398, 26.644], [1.979, 9.79, 24.64], [-0.0, 5.601, 28.664], [-0.004, 6.983, 30.688], [1.978, 8.414, 30.666], [1.977, 9.786, 28.65], [3.987, 0.064, 16.511], [3.977, 1.387, 18.578], [5.949, 2.795, 18.623], [5.955, 4.087, 16.558], [3.958, -0.008, 20.591], [3.959, 1.39, 22.603], [5.938, 2.806, 22.609], [5.935, 4.214, 20.606], [3.959, 0.008, 24.626], [3.957, 1.392, 26.643], [5.937, 2.802, 26.645], [5.937, 4.182, 24.63], [3.958, 0.01, 28.659], [3.961, 1.367, 30.701], [5.935, 2.815, 30.698], [5.935, 4.18, 28.662], [3.964, 5.462, 16.708], [3.964, 6.985, 18.61], [5.94, 8.414, 18.592], [5.971, 9.806, 16.579], [3.954, 5.621, 20.631], [3.956, 6.984, 22.646], [5.936, 8.389, 22.628], [5.933, 9.768, 20.62], [3.957, 5.59, 24.641], [3.955, 6.981, 26.642], [5.935, 8.393, 26.632], [5.937, 9.785, 24.628], [3.955, 5.598, 28.651], [3.958, 6.983, 30.658], [5.932, 8.423, 30.656], [5.935, 9.783, 28.635]]}, "run_times": ["r²SCAN+rVV10 relaxation of a strained layer in VASP, 2 runs (4 to 32 atoms): 127 to 1,401 s each on 16 vCPUs (Intel Xeon).", "r²SCAN and HSE06 levels of a strained layer in VASP, 2 runs (4 to 32 atoms): 254 to 490 s each on 16 vCPUs (AMD EPYC).", "r²SCAN levels of a strained layer, without and with spin–orbit coupling, in VASP, 2 runs (4 to 32 atoms): 65 to 362 s each on 16 vCPUs (AMD EPYC, Intel Xeon).", "r²SCAN relaxation of the superlattice in VASP (128 atoms): 1,794 s on 60 vCPUs (AMD EPYC)."]}